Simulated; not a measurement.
{"formula": "Ba4In3Ge", "space_group": "Pmm2", "property": "plasma frequency and Fermi velocity", "method": {"name": "r²SCAN", "program": "The DFT code and BoltzTraP2 26.3.1", "known_error": "In our tests on 28 metals, its plasma frequencies missed the measured ones by 13% in the median and were mostly too high, most of all in the magnets Fe and FeSn, at 1.7 and 2.6 times the measured."}, "notes": ["BoltzTraP2 interpolated the bands from 14094 irreducible k-points. The sums over the Fermi surface are at 300 K, without spin–orbit coupling. The plasma frequency is Drude's, unscreened. All electrons are taken to have one mean free path λ, which isn't calculated. Correlations that make electrons heavier are left out.", "These are the figures of the magnetic order that is given, and can change much with that order."], "caution": "Some of these results are doubtful; see the notes after them.", "values": {"plasma_frequency_eV": 0.52, "rms_fermi_velocity_1e5_m_per_s": 1.63, "resistivity_times_mean_free_path_1e-16_ohm_m2": 369, "lowest_plasma_frequency_eV": 0.32, "highest_plasma_frequency_eV": 0.73, "resistivity_times_mean_free_path_along_best_axis_1e-16_ohm_m2": 228, "resistivity_times_mean_free_path_along_worst_axis_1e-16_ohm_m2": 610}, "structure": {"cell": {"a": 4.8, "b": 5.036, "c": 13.116}, "sites": [["Ba", "1a", 0, 0, 0], ["Ba", "1b", 0, 0.5, 0.4916], ["Ba", "1c", 0.5, 0, 0.262], ["Ba", "1d", 0.5, 0.5, 0.7894], ["In", "1a", 0, 0, 0.7062], ["In", "1b", 0, 0.5, 0.1956], ["In", "1c", 0.5, 0, 0.5698], ["Ge", "1d", 0.5, 0.5, 0.0664]], "relaxed_in": "r²SCAN", "starting_structure": "a calculated one from the Alexandria database"}, "ground_state": {"method": "r²SCAN", "program": "dft", "energy_above_hull_meV_per_atom": 36, "magnetic_order": "antiferromagnetic"}, "notes_on_the_results": {"notes": ["The plasma frequency is 0.73 eV along a, 0.40 along c and 0.32 along b, with a root mean square of 0.52. On their own k-mesh, these sums have 0.15 states per eV and atom at the Fermi level.", "The resistivity times λ is 228 × 10⁻¹⁶ Ω m² along a, 475 along c and 610 along b, with a harmonic mean of 369.", "In this method it has few carriers, whose number rests on a slight overlap of the bands, so these figures are only rough.", "The remaining notes are on the crystal's structure and ground state.", "Only some starts reach its moments, and DFT often gives such a metal moments that the real one lacks, so this one's may not be real.", "In its magnetic order, a distortion shifts atoms by up to 0.01 Å, which is averaged out in the structure that is given."]}, "run_times": {"this_property": ["r²SCAN single point with band energies, 34 runs (16 atoms, 144 k-points, spin-polarised): from 1.7 min (bands at 39 k-points) to 7.4 min (bands at 881 k-points) on 16 vCPUs (AMD EPYC), summing to 2.9 h.", "BoltzTraP2, band interpolation and Boltzmann transport, 5 runs (16 atoms): from 3 s (20 bands, 39 irreducible k-points) to 19 s (20 bands, 1,769 irreducible k-points) on 4 vCPUs (AMD EPYC), summing to 33 s.", "BoltzTraP2, band interpolation and Boltzmann transport, 2 runs (16 atoms, 20 bands): 68 s (4,954 irreducible k-points) and 9.3 min (14,094 irreducible k-points) on 32 vCPUs.", "Together these used 52 vCPU-hours."]}}